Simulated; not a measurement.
{"title": "Ligand exchange on a hydrogen-ended face, on Si(100)-(2×1), with one H on each dimer atom: Hf(OMe)₄ monomer binds at Si–H and loses OMe as MeOH", "sort": "ligand exchange on a hydrogen-ended face", "process": "Steps of this sort occur in a precursor's half-cycle of atomic layer deposition. These molecules and this surface are one of many combinations that were calculated for comparison, and need not be a working process.", "equation": "Si–H* + Hf(OMe)₄ → Si–Hf(OMe)₃* + MeOH", "notation": "A star marks what is bound to the surface. OMe is methoxo. Hf(OMe)₄ arrives as a monomer. Such compounds can form dimers or chains, and the energies leave out what it takes to part those.", "surface": "Si(100)-(2×1), with one H on each dimer atom", "molecules": ["Hf(OMe)₄, tetramethoxohafnium", "MeOH, methanol"], "series": [{"series": "on several surfaces: Hf(OMe)₄ monomer binds at X–H and loses OMe as MeOH", "what_changes": "the surface", "here": "Si(100)-(2×1), with one H on each dimer atom"}, {"series": "on Si(100)-(2×1), with one H on each dimer atom: M(OMe)₄ binds at Si–H and loses OMe as MeOH", "what_changes": "the central atom M", "here": "Hf (monomer)"}, {"series": "on Si(100)-(2×1), with one H on each dimer atom: HfL₄ binds at Si–H and loses L as HL", "what_changes": "the ligand L", "here": "OMe (monomer)"}], "method": {"slab": "The slab was cut from the bulk crystal, with 7 atomic layers and an H-capped back. The lowest 2 layers and their H are held. The cell has r²SCAN+rVV10's own lattice constants. This is the flat monohydride, whereas a wafer that was last cleaned in HF is rougher and richer in H. For this record DFT relaxed all but the 32 held atoms of the slab's 80 (Si₅₆H₂₄), in a periodic cell of 10.87 by 10.87 Å at 90° (1.18 nm²) that is 30 Å high.", "dft": "Plane-wave PAW DFT in our DFT code, with a cutoff of 540 eV (around which the plane waves fade out), a 2×2 mesh of k-points shifted from Γ by 0.5 and 0.5 of a step, Gaussian smearing of 0.01 eV and a dipole correction. Each gas is one molecule in a box, at the same cutoff. Structures were converged on r²SCAN+rVV10's own forces, to 0.03 eV/Å unless a doubt says otherwise, by our optimiser, in which a learned potential only chooses the next point. Each energy is then a single point with a search for lower electronic states, magnetic ones included. The values in HSE06-D3(BJ), rev-vdW-DF2, RPBE and ωB97M-V are such single points on r²SCAN+rVV10's structures, and not those methods' own minima or saddles. RPBE has no dispersion term, so can put a state that dispersion binds, as it does a large adsorbed molecule, far too high.", "search": "Paths were searched with the potential PET-MAD (PET-MAD-S 1.6, learned from r²SCAN without spin), with D3(BJ) added. From 2 choices of reacting atoms it relaxed 221 poses with the bonds half made, tried to climb from 32 of them to saddles, and drove the bonds from 20 other starts, and found 52 paths, repeats included. A second learned potential made 144 further searches for saddles and relaxed 200 poses of the adsorbed gas. The path that is given began as the second potential's proposal. 7 of the lowest paths were then tried in DFT. The record gives one that runs downhill from the gas if there is one, and otherwise the lowest, preferring those without side reactions. Each saddle has a negative curvature in DFT, and was followed down on both sides. A lower path, or another reaction altogether, may exist. Any barrier between the gas and the path's start wasn't searched for in DFT.", "zero_point_terms": "They are harmonic, from the vibrations of 15 atoms at and around the reacting bonds, with all the others held. Each is for r²SCAN+rVV10's own states, and needn't suit a method whose value is between others. None is given for a value whose free molecule isn't wholly among those atoms.", "warnings": "The optimiser's points go through the program's interface for dynamics, which can warn of a trajectory's energy whenever the search jumps to an unrelated structure. A real change of electronic state at a given structure shows against its single point, and is then listed as a doubt."}, "known_errors": ["This sort of step hasn't been checked against measurements. Where 17 of our saddles' energies from the gas were set against experiments, mostly for small molecules on silicon and metals, r²SCAN+rVV10 was off by 0.38 eV on average (70% of their mean size), and too low in 16. On the same structures the error was 0.30 eV (55%) in rev-vdW-DF2, 0.28 eV (51%) in RPBE.", "In 97 random steps of this kind, searched with one potential, a second search with twice the tries found a path more than 0.1 eV lower, or one with no barrier, in 16, where barriers averaged 0.9 eV. Three slower ones hadn't ended, and neither search can find a mechanism that wasn't among its routes.", "On our structures, mostly of non-metals, VASP's single points repeated 133 of r²SCAN+rVV10's barriers to 0.008 eV on average (1% of their mean size), and 159 reaction energies to 0.012 eV (1%). A finer k-mesh moved such values by under 0.01 eV on average (under 1%), and by 0.17 eV at most.", "Energies are electronic ones, extrapolated to no smearing, with no zero-point, thermal or entropy terms and no spin–orbit coupling. They hold for this slab and coverage, and the slab's size wasn't varied for this case."], "reacting_bonds": {"site_and_mechanism": "at a SiH bonded to three Si, with that group's own hydrogen", "bonds_to_form": ["H79–O83", "Hf81–Si55"], "bonds_to_break": ["Si55–H79"], "bonds_free_to_break_or_stay": ["Hf81–O83"]}, "outcome": "One saddle was found on the path. The path's largest rise is from the path's start to the products apart.", "values": [{"quantity": "barrier", "definition": "The energy of the saddle less that of the path's start.", "eV": {"r²SCAN+rVV10": 1.1, "HSE06-D3(BJ)": 1.11, "rev-vdW-DF2": 1.07, "RPBE": 1.08, "ωB97M-V": 1.36}, "agreement": "The slab's 4 methods with dispersion span 0.29 eV, or 26% of r²SCAN+rVV10's value.", "zero_point_term_to_add_eV": {"r²SCAN+rVV10": -0.05}}, {"quantity": "saddle's energy from the gas", "definition": "The energy of the saddle less that of the reactants apart. It's negative where the saddle lies below the gas's level.", "eV": {"r²SCAN+rVV10": 0.61, "HSE06-D3(BJ)": 0.52, "rev-vdW-DF2": 0.63, "RPBE": 1.64, "ωB97M-V": 0.78}, "agreement": "The slab's 4 methods with dispersion agree on the sign, and span 0.26 eV, or 43% of r²SCAN+rVV10's value. RPBE, without dispersion, has the same sign as r²SCAN+rVV10."}, {"quantity": "reverse barrier", "definition": "The energy of the saddle less that of the path's end.", "eV": {"r²SCAN+rVV10": 0.69, "HSE06-D3(BJ)": 0.79, "rev-vdW-DF2": 0.65, "RPBE": 0.6, "ωB97M-V": 0.88}, "agreement": "The slab's 4 methods with dispersion span 0.23 eV, or 33% of r²SCAN+rVV10's value.", "zero_point_term_to_add_eV": {"r²SCAN+rVV10": -0.18}}, {"quantity": "largest rise", "definition": "Each method's own largest rise from one state to a later one, between the reactants and the products, among the states that it calculated. In r²SCAN+rVV10 it's from the path's start to the products apart.", "eV": {"r²SCAN+rVV10": 1.27, "HSE06-D3(BJ)": 1.11, "rev-vdW-DF2": 1.15, "RPBE": 1.64, "ωB97M-V": 1.36}, "agreement": "The slab's 4 methods with dispersion span 0.25 eV, or 20% of r²SCAN+rVV10's value.", "zero_point_term_to_add_eV": {"r²SCAN+rVV10": 0.06}}, {"quantity": "adsorption energy", "definition": "The energy of the path's start less that of the reactants apart. It's negative where the gas binds, before it reacts. Only places near the reacting sites were searched.", "eV": {"r²SCAN+rVV10": -0.49, "HSE06-D3(BJ)": -0.59, "rev-vdW-DF2": -0.43, "RPBE": 0.56, "ωB97M-V": -0.57}, "agreement": "The slab's 4 methods with dispersion agree on the sign, and span 0.16 eV, or 33% of r²SCAN+rVV10's value. RPBE, without dispersion, has the opposite sign to r²SCAN+rVV10."}, {"quantity": "reaction energy", "definition": "The energy of the products apart less that of the reactants apart. It's negative where the step releases energy. The surface after was relaxed from this path's end, and may not be in its lowest form.", "eV": {"r²SCAN+rVV10": 0.78, "HSE06-D3(BJ)": 0.48, "rev-vdW-DF2": 0.72, "RPBE": 1.15, "ωB97M-V": 0.74}, "agreement": "The slab's 4 methods with dispersion agree on the sign, and span 0.30 eV, or 38% of r²SCAN+rVV10's value. RPBE, without dispersion, has the same sign as r²SCAN+rVV10."}, {"quantity": "reaction energy before anything leaves", "definition": "The energy of the path's end less that of the reactants apart.", "eV": {"r²SCAN+rVV10": -0.08, "HSE06-D3(BJ)": -0.27, "rev-vdW-DF2": -0.02, "RPBE": 1.03, "ωB97M-V": -0.1}, "agreement": "The slab's 4 methods with dispersion agree on the sign, and span 0.25 eV. RPBE, without dispersion, has the opposite sign to r²SCAN+rVV10."}, {"quantity": "desorption energy of what leaves", "definition": "The energy of the products apart less that of the path's end. It includes the surface's relaxation afterwards, and no barrier to it was searched for.", "eV": {"r²SCAN+rVV10": 0.85, "HSE06-D3(BJ)": 0.74, "rev-vdW-DF2": 0.74, "RPBE": 0.12, "ωB97M-V": 0.84}, "agreement": "The slab's 4 methods with dispersion agree on the sign, and span 0.11 eV, or 13% of r²SCAN+rVV10's value. RPBE, without dispersion, has the same sign as r²SCAN+rVV10.", "zero_point_term_to_add_eV": {"r²SCAN+rVV10": -0.07}}], "rate_constants": {"about": "log₁₀ of rates in s⁻¹ over one saddle at one site, by harmonic transition-state theory. Each takes its method's energies, and r²SCAN+rVV10's quantum vibrations of the atoms that the zero-point terms cover, with those under 50 cm⁻¹ raised to that. The spread is that of the methods with dispersion. It isn't the whole error, since tunnelling, other paths, anharmonic motion and the other atoms' entropy are left out. None is given where a barrier is too low for the theory, or from a molecule that the method binds by under 3kT. They haven't been checked against measurements, and aren't rates of growth or etching.", "tables": [{"of": "From the path's start over the saddle. The molecule can desorb instead, so this doesn't rank gases by how readily they react. The products lie above this saddle, so the whole step can be far slower.", "rates": [{"celsius": 100, "log10_per_second": {"r²SCAN+rVV10": -1.5, "HSE06-D3(BJ)": -1.7, "rev-vdW-DF2": -1.1, "RPBE": null, "ωB97M-V": -5.0}, "spread_in_decades": 3.9}, {"celsius": 200, "log10_per_second": {"r²SCAN+rVV10": 1.5, "HSE06-D3(BJ)": 1.4, "rev-vdW-DF2": 1.8, "RPBE": null, "ωB97M-V": -1.2}, "spread_in_decades": 3.0}, {"celsius": 300, "log10_per_second": {"r²SCAN+rVV10": 3.5, "HSE06-D3(BJ)": 3.4, "rev-vdW-DF2": 3.8, "RPBE": null, "ωB97M-V": 1.2}, "spread_in_decades": 2.6}, {"celsius": 400, "log10_per_second": {"r²SCAN+rVV10": 4.9, "HSE06-D3(BJ)": 4.8, "rev-vdW-DF2": 5.1, "RPBE": null, "ωB97M-V": 3.0}, "spread_in_decades": 2.1}]}, {"of": "Backwards from the path's end over the saddle. The molecule can desorb instead, so this doesn't rank gases by how readily they react.", "rates": [{"celsius": 100, "log10_per_second": {"r²SCAN+rVV10": 6.0, "HSE06-D3(BJ)": 4.6, "rev-vdW-DF2": 6.5, "RPBE": null, "ωB97M-V": 3.3}, "spread_in_decades": 3.2}, {"celsius": 200, "log10_per_second": {"r²SCAN+rVV10": 7.5, "HSE06-D3(BJ)": 6.4, "rev-vdW-DF2": 7.9, "RPBE": null, "ωB97M-V": 5.4}, "spread_in_decades": 2.5}, {"celsius": 300, "log10_per_second": {"r²SCAN+rVV10": 8.5, "HSE06-D3(BJ)": 7.5, "rev-vdW-DF2": 8.8, "RPBE": null, "ωB97M-V": 6.7}, "spread_in_decades": 2.1}, {"celsius": 400, "log10_per_second": {"r²SCAN+rVV10": 9.1, "HSE06-D3(BJ)": 8.4, "rev-vdW-DF2": 9.4, "RPBE": null, "ωB97M-V": 7.7}, "spread_in_decades": 1.7}]}]}, "notes": ["A separate search over sites and conformers found no product of this equation alone that lies more than 0.05 eV below this path's."], "states": {"about": "All of these are r²SCAN+rVV10's, unless a key names another method. An atom's number is its place in the cell, and a bonded neighbour is any atom within about 1.3 times the sum of the covalent radii, which at a saddle can be a mere contact. Energies count from the surface before the step, with any arriving gas far away. An imaginary wavenumber is from DFT's curvature along a direction that the optimiser's model gave, so its size is a lower limit. Stiff vibrations are the harmonic ones above 1300 cm⁻¹, of the atoms around the reacting bonds alone. Bader's charges are left out where their basins were doubtful, and on a slab with covalent bonds between like atoms, where their signs can mislead. Löwdin's are on another scale, and are too positive by the electrons that their orbitals miss, as their mean shows. A slab's gap and edges are those of the whole thin slab at its k-points, surface states and underside included, so they aren't the material's own. Those points omit Γ, so they can overstate even the slab's gap, and serve only to compare states. Where a molecule has no bound empty level, its LUMO is a state of its box. The dipole is the whole cell's, and is positive where its positive end is on top.", "in_order": [{"state": "the surface before the step", "is": "a minimum", "lengths_Å": {"Si55–H79": 1.49}, "stiff_vibrations_per_cm": [2154, 2161], "bonded_neighbours_Å": {"Si55": "H79 1.49, Si42 2.36, Si47 2.36, Si54 2.41", "H79": "Si55 1.49"}, "loewdin_charges_e": {"Si55": 0.15, "H79": -0.04, "mean of all atoms": 0.04}, "gap_eV": {"r²SCAN+rVV10": 1.69, "HSE06-D3(BJ)": 2.12}, "band_edges_from_the_vacuum_eV": {"r²SCAN+rVV10": {"highest_filled": -5.24, "lowest_empty": -3.56}, "HSE06-D3(BJ)": {"highest_filled": -5.49, "lowest_empty": -3.37}}, "dipole_e_Å": 0.04}, {"state": "the arriving gas", "is": "a molecule of HfC₄H₁₂O₄", "lengths_Å": {"Hf81–O83": 1.92}, "stiff_vibrations_per_cm": [1483, 1493, 1493, 2977, 3038, 3039], "bonded_neighbours_Å": {"Hf81": "O83 1.92, O88 1.92, O93 1.92, O98 1.92", "O83": "C82 1.39, Hf81 1.92"}, "loewdin_charges_e": {"Hf81": 1.52, "O83": -0.54, "mean of all atoms": 0.05}, "homo_lumo_gap_eV": {"r²SCAN+rVV10": 6.05, "HSE06-D3(BJ)": 6.56}}, {"state": "the path's start", "is": "a minimum", "energy_eV": -0.49, "lengths_Å": {"H79–O83": 2.68, "Hf81–Si55": 4.1, "Si55–H79": 1.5, "Hf81–O83": 1.92}, "stiff_vibrations_per_cm": [1469, 1478, 1484, 2152, 2179, 2956, 3017, 3044], "bonded_neighbours_Å": {"Si55": "H79 1.50, Si42 2.36, Si47 2.36, Si54 2.41", "H79": "Si55 1.50", "Hf81": "O98 1.91, O83 1.92, O88 1.92, O93 1.95", "O83": "C82 1.39, Hf81 1.92"}, "loewdin_charges_e": {"Si55": 0.15, "H79": -0.07, "Hf81": 1.52, "O83": -0.53, "mean of all atoms": 0.04}, "gap_eV": {"r²SCAN+rVV10": 1.68, "HSE06-D3(BJ)": 2.12}, "dipole_e_Å": 0.26}, {"state": "the saddle", "is": "a saddle", "energy_eV": 0.61, "lengths_Å": {"H79–O83": 1.22, "Hf81–Si55": 3.17, "Si55–H79": 1.84, "Hf81–O83": 2.11}, "angles_deg": {"Si55–H79–O83": 171, "Hf81–O83–H79": 79, "H79–Si55–Hf81": 43, "O83–Hf81–Si55": 67}, "imaginary_wavenumber_per_cm": 946, "stiff_vibrations_per_cm": [1431, 1471, 1480, 1500, 2143, 3000, 3071, 3101], "bonded_neighbours_Å": {"Si55": "H79 1.84, Si47 2.36, Si42 2.37, Si54 2.42, Hf81 3.17", "H79": "O83 1.22, Si55 1.84, Hf81 2.22", "Hf81": "O93 1.90, O98 1.90, O88 1.92, O83 2.11, H79 2.22, Si55 3.17", "O83": "H79 1.22, C82 1.43, Hf81 2.11"}, "loewdin_charges_e": {"Si55": -0.2, "H79": 0.2, "Hf81": 1.49, "O83": -0.51, "mean of all atoms": 0.04}, "gap_eV": {"r²SCAN+rVV10": 1.69, "HSE06-D3(BJ)": 2.12}, "dipole_e_Å": 0.73}, {"state": "the path's end", "is": "a minimum", "energy_eV": -0.08, "lengths_Å": {"H79–O83": 0.97, "Hf81–Si55": 2.76, "Si55–H79": 3.23, "Hf81–O83": 2.33}, "bonded_neighbours_Å": {"Si55": "Si42 2.37, Si47 2.37, Si54 2.42, Hf81 2.76", "H79": "O83 0.97", "Hf81": "O88 1.90, O98 1.92, O93 1.95, O83 2.33, Si55 2.76", "O83": "H79 0.97, C82 1.44, Hf81 2.33"}, "loewdin_charges_e": {"Si55": -0.27, "H79": 0.4, "Hf81": 1.38, "O83": -0.47, "mean of all atoms": 0.04}, "gap_eV": {"r²SCAN+rVV10": 1.69, "HSE06-D3(BJ)": 2.12}, "dipole_e_Å": 0.56}, {"state": "the surface after the step", "is": "a minimum", "lengths_Å": {"Hf81–Si55": 2.71}, "stiff_vibrations_per_cm": [2123], "bonded_neighbours_Å": {"Si55": "Si42 2.36, Si47 2.36, Si54 2.42, Hf81 2.71", "Hf81": "O88 1.90, O93 1.90, O98 1.90, Si55 2.71"}, "loewdin_charges_e": {"Si55": -0.26, "Hf81": 1.37, "mean of all atoms": 0.04}, "gap_eV": {"r²SCAN+rVV10": 1.69, "HSE06-D3(BJ)": 2.12}, "band_edges_from_the_vacuum_eV": {"r²SCAN+rVV10": {"highest_filled": -4.38, "lowest_empty": -2.69}, "HSE06-D3(BJ)": {"highest_filled": -4.63, "lowest_empty": -2.51}}, "dipole_e_Å": 0.61}, {"state": "the leaving gas", "is": "a molecule of CH₄O", "lengths_Å": {"H79–O83": 0.96}, "stiff_vibrations_per_cm": [1376, 1475, 1495, 1508, 2989, 3037, 3113, 3832], "bonded_neighbours_Å": {"H79": "O83 0.96", "O83": "H79 0.96, C82 1.42"}, "loewdin_charges_e": {"H79": 0.42, "O83": -0.55, "mean of all atoms": 0.05}, "homo_lumo_gap_eV": {"r²SCAN+rVV10": 6.43, "HSE06-D3(BJ)": 7.07}}]}, "structures": {"about": "Positions in Å of the reacting groups and the atoms that hold them, with the vacuum along +z. The slab is periodic in its plane, so two bonded atoms may be printed a cell apart. The minima and saddles are r²SCAN+rVV10's.", "the path's start": "Si42 6.87 9.43 13.75; Si47 9.59 12.16 13.72; Si54 10.38 8.67 14.96; Si55 8.67 10.37 14.95; H79 8.29 10.76 16.34; Hf81 7.96 9.27 18.84; C82 5.28 10.57 17.42; O83 6.37 9.96 18.03; H84 5.52 10.89 16.40; H85 4.43 9.87 17.36; H86 4.96 11.45 17.98; C87 10.35 11.44 18.37; O88 9.42 10.52 18.84; H89 11.11 11.64 19.13; H90 10.86 11.05 17.47; H91 9.87 12.38 18.10; C92 9.45 6.63 18.23; O93 8.56 7.66 17.89; H94 10.18 6.96 18.98; H95 10.01 6.31 17.34; H96 8.91 5.77 18.62; C97 7.36 8.65 22.01; O98 7.63 8.77 20.65; H99 7.45 7.60 22.33; H100 8.06 9.25 22.60; H101 6.34 8.99 22.24", "the saddle": "Si42 6.91 9.44 13.73; Si47 9.57 12.13 13.74; Si54 10.34 8.69 14.96; Si55 8.63 10.40 15.04; H79 7.59 11.06 16.41; Hf81 8.71 10.40 18.21; C82 5.65 11.05 17.47; O83 7.03 11.41 17.43; H84 5.32 10.75 16.47; H85 5.47 10.22 18.16; H86 5.06 11.91 17.78; C87 11.64 11.54 18.66; O88 10.50 11.08 18.00; H89 11.41 11.82 19.69; H90 12.42 10.77 18.66; H91 12.04 12.42 18.14; C92 8.82 7.18 18.59; O93 8.57 8.50 18.22; H94 9.17 7.12 19.62; H95 9.57 6.74 17.93; H96 7.90 6.59 18.50; C97 8.08 10.96 21.39; O98 8.37 10.85 20.03; H99 7.81 9.99 21.81; H100 8.95 11.34 21.93; H101 7.25 11.65 21.54", "the path's end": "Si42 6.91 9.46 13.72; Si47 9.57 12.12 13.73; Si54 10.34 8.70 14.94; Si55 8.63 10.40 15.05; H79 5.86 9.86 16.64; Hf81 8.20 11.06 17.70; C82 5.01 10.87 18.11; O83 5.99 10.73 17.06; H84 5.23 10.17 18.92; H85 5.10 11.89 18.47; H86 4.01 10.70 17.71; C87 11.39 11.08 18.50; O88 10.06 11.14 18.11; H89 11.46 11.02 19.59; H90 11.87 10.19 18.08; H91 11.93 11.96 18.16; C92 8.35 8.70 19.77; O93 7.73 9.56 18.85; H94 7.94 8.85 20.77; H95 9.43 8.86 19.80; H96 8.17 7.66 19.48; C97 7.57 14.11 18.66; O98 7.55 12.82 18.14; H99 7.21 14.12 19.69; H100 8.58 14.53 18.64; H101 6.93 14.76 18.06"}, "run_times": ["search for the step's paths with the learned potential PET-MAD and D3(BJ) (101 atoms): 2,079 s on 16 vCPUs (AMD EPYC).", "first guesses at the step's saddles with the learned potential PET-MAD and D3(BJ) (101 atoms): 406 s on 16 vCPUs (AMD EPYC).", "searches for saddles and their ends with a learned potential, and not DFT, 3 runs (101 atoms): 22 to 87 s each on one shared H100.", "turning groups about their bonds, with no energies: 4 s on 4 vCPUs (AMD EPYC).", "relaxations with a learned potential, and not DFT, 2 runs (95 to 101 atoms): 8 to 25 s each on one shared H100.", "checks of the proposed structures with the learned potential PET-MAD and D3(BJ), 2 runs (101 atoms): 84 to 180 s each on 8 vCPUs (AMD EPYC).", "r²SCAN+rVV10 relaxation in our DFT code, with the learned potential PET-MAD choosing the steps, 10 runs (80 to 101 atoms): 63 to 442 s each on 16 vCPUs (AMD EPYC, Intel Xeon).", "r²SCAN+rVV10 single point in our DFT code, with a search for lower electronic states, 13 runs (80 to 101 atoms): 63 to 191 s each on 16 vCPUs (AMD EPYC, Intel Xeon).", "r²SCAN+rVV10 relaxation of a molecule in our DFT code, with the learned potential PET-MAD choosing the steps (21 atoms): 103 s on 16 vCPUs (AMD EPYC).", "r²SCAN+rVV10 single point of a molecule in our DFT code, with a search for lower electronic states (21 atoms): 54 s on 16 vCPUs (AMD EPYC).", "r²SCAN+rVV10 search for saddles and their ends in our DFT code, with the learned potential PET-MAD choosing the steps (101 atoms): 2,565 s on 16 vCPUs (AMD EPYC).", "search for the lowest product with the learned potential PET-MAD and D3(BJ) (101 atoms): 370 s on 16 vCPUs (Intel Xeon).", "r²SCAN+rVV10 relaxation of a molecule in our DFT code, with the learned potential PET-MAD choosing the steps, 2 runs (6 atoms): 27 to 68 s each on 8 vCPUs (AMD EPYC, Intel Xeon).", "r²SCAN+rVV10 single point of a molecule in our DFT code, with a search for lower electronic states, 2 runs (6 atoms): 22 to 56 s each on 8 vCPUs (AMD EPYC, Intel Xeon).", "rev-vdW-DF2 single point of a molecule in our DFT code, with a search for lower electronic states (21 atoms): 39 s on 16 vCPUs (AMD EPYC).", "RPBE single point of a molecule in our DFT code, with a search for lower electronic states (21 atoms): 25 s on 16 vCPUs (AMD EPYC).", "HSE06-D3(BJ) single point of a molecule in our DFT code, with a search for lower electronic states (21 atoms): 12 s on one H200.", "ωB97M-V single point of a molecule in our DFT code, with a search for lower electronic states (21 atoms): 24 s on one H200.", "rev-vdW-DF2 single point of a molecule in our DFT code, with a search for lower electronic states (6 atoms): 23 s on 8 vCPUs (Intel Xeon).", "RPBE single point of a molecule in our DFT code, with a search for lower electronic states (6 atoms): 14 s on 8 vCPUs (Intel Xeon).", "HSE06-D3(BJ) single point of a molecule in our DFT code, with a search for lower electronic states (6 atoms): 24 s on 8 vCPUs (Intel Xeon).", "ωB97M-V single point of a molecule in our DFT code, with a search for lower electronic states (6 atoms): 50 s on 8 vCPUs (AMD EPYC).", "rev-vdW-DF2 single point in our DFT code, with a search for lower electronic states (80 atoms): 54 s on 16 vCPUs (AMD EPYC).", "RPBE single point in our DFT code, with a search for lower electronic states (80 atoms): 43 s on 16 vCPUs (AMD EPYC).", "HSE06-D3(BJ) single point in our DFT code, with a search for lower electronic states (80 atoms): 15 s on one H200.", "ωB97M-V single point in our DFT code, with a search for lower electronic states (80 atoms): 39 s on one H200.", "rev-vdW-DF2 single points on 4 structures in our DFT code, with a search for lower electronic states (101 atoms): 366 s on 16 vCPUs (Intel Xeon).", "RPBE single points on 4 structures in our DFT code, with a search for lower electronic states (101 atoms): 236 s on 16 vCPUs (AMD EPYC).", "HSE06-D3(BJ) single points on 4 structures in our DFT code, with a search for lower electronic states (101 atoms): 64 s on one H200.", "ωB97M-V single points on 4 structures in our DFT code, with a search for lower electronic states (101 atoms): 243 s on one H200.", "r²SCAN+rVV10 force constants by finite differences in our DFT code, 6 runs (21 to 101 atoms): 289 to 1,584 s each on 16 vCPUs (AMD EPYC).", "r²SCAN+rVV10 force constants by finite differences in our DFT code (6 atoms): 142 s on 8 vCPUs (Intel Xeon)."]}